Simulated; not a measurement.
{"fragment": "SiH3SiHSiH3", "formula": "Si3H7", "covered_by": "Si*, 20 in the cell, or 12.6 a nm²", "face": "MnP-type RhSi(011)", "about": "Part of a network of reactions for the thermal atomic layer deposition of RhSi on itself. The slab was cut from the crystal at rev-vdW-DF2's lattice (a = 5.570, b = 3.107, c = 6.393 Å), and is 7.0 Å thick, with its lowest 50% of atoms held and Si outermost. In rev-vdW-DF2 it had the lowest surface energy of 38 endings of 9 low-index faces that aren't polar, each in its smallest cell, at chemical potentials midway between those of the film's equilibria with its two neighbouring solids. In rev-vdW-DF2's tests of this slab with Cl, CO and an adatom, a finer k-mesh than the energies' moved an energy of adsorption by up to 0.02 eV (1.2%), and more held layers by 0.05 eV (3.8%), where the percentages are of those energies' mean size. The film is taken to be this form of the crystal, though it may grow in another, or be amorphous.", "method": "Plane-wave PAW DFT in our DFT code. rev-vdW-DF2 made the structures and vibrations, from starts that learned potentials proposed, and r²SCAN+rVV10, optB88-vdW and RPBE are single points on those structures. optB88-vdW is close kin to rev-vdW-DF2, so their agreement shows little. RPBE has no dispersion, so it binds large fragments too weakly, to the slab and to each other. A star marks what is adsorbed. Energies are electronic, with no zero-point energy unless they say so. PET-MAD ran with D3 dispersion. The slab is Rh48Si48, with its lowest 48 atoms held, in a cell of 1.58 nm² by 27.5 Å, with a dipole correction. Its k-mesh is 2×2 shifted for structures and 2×2 shifted for energies, which are extrapolated from a Gaussian smearing of 0.2 eV. Each energy had a search for lower electronic states. rev-vdW-DF2's also tested for a magnet, and the other methods have spin only where it found one. In a bond or a structure the slab's atoms are marked (s) and the layer's (l), and z is from the slab's highest atom under the layer alone. Atoms count as bonded within 1.22 times the sum of their covalent radii plus 0.1 Å, and hollows of different stacking aren't told apart. Wavenumbers are with the slab held still, so by the reduced mass the stretch of a bond to one of its atoms is too low, by up to about half where that atom is much the lighter. The layer is held still too, so the stretch of a heavy atom's bond to one of its light atoms can be several times too low. The layer serves as the surface. Its atoms stay near their places in the lowest arrangement found in which all touch the slab, and none of the slab's moves by over about 1.8 Å. Each energy is taken against that layer alone. Whatever the equation names is added to the whole layer. Whether such a layer would form, or last at a process's temperature, isn't tested here.", "the_layer_alone_in_rev-vdW-DF2": {"copies_by_their_bonds": {"Si to 2 Rh and 1 Si": 8, "Si to 1 Rh and 1 Si": 7, "Si to 1 Si": 3, "Si to 2 Rh": 1, "Si to 1 Rh and 2 Si": 1}, "contacts_of_bonding_length_between_copies": {"Si–Si": 27}}, "known_errors": ["Against 9 binding energies of H, O and small molecules on Ru, Rh and Ir, derived from measurements, the mean absolute error was 0.33 eV (29% of the mean size) in rev-vdW-DF2, 0.49 (43%) in r²SCAN+rVV10, 0.33 (29%) in optB88-vdW and 0.29 (25%) in RPBE. In rev-vdW-DF2, all of them were too strong. RPBE's error is mostly that of NH₃ and two alkanes, which it binds too weakly or not at all. In rev-vdW-DF2, 7 differences between them of over 0.2 eV (0.61 on average) were 25% off, and 100% had the right sign. So rev-vdW-DF2 missed our pass mark (0.2 eV and 25%, with differences under 50% off and 85% right in sign). Trends between faces are barely tested. No measured case had a halogen, a precursor or a large ligand, or was on Mo or a compound.", "That check is of clean faces. Among spectators only two values were checked, water's binding among O on Ru and CO's barrier to burning among O on Rh (with 0.44 of a layer, against the measured 0.5), and the mean absolute error was 0.18 eV (20% of the mean size) in rev-vdW-DF2, 0.33 (37%) in r²SCAN+rVV10, 0.18 (21%) in optB88-vdW and 0.27 (30%) in RPBE. These are too few for a pass.", "A lower arrangement may exist. A fragment that is no step's reactant has seldom had such a start.", "Of 161 random states and tops on covered faces, a search twice as long from another seed found one lower by over 0.1 eV for 29 (18%), by 1.12 eV at most, and only a higher one for 25. It found one for 1 of the 2 that had none.", "In 14 random cases with no spin in the narrower cells, VASP's r²SCAN+rVV10 gave the saddles' heights over their two ends within 0.008 eV of this program's on average (1.0% of their mean size), and 0.04 eV at worst."], "search": "The learned potential PET-MAD relaxed 112 starts, and then 64 changes to the lowest. Another learned potential relaxed the lowest again, with more starts. DFT relaxed 5 of the proposed structures.", "reaction": "3 SiH4(g) → SiH3SiHSiH3* + 2.5 H2(g)", "its_energy_eV": {"covered": {"rev-vdW-DF2": -0.9, "r²SCAN+rVV10": -0.94, "optB88-vdW": -0.93, "RPBE": -0.07, "range": "0.87 eV, 123% of their mean size (0.04 eV without RPBE)", "signs": "agree"}}, "in_rev-vdW-DF2": {"bonded": "Si to 1 Si", "bonded_on_the_clean_face": "Si to 1 Rh and 1 Si (×2); H to 1 Rh; Si to 2 Rh and 1 Si; H to 1 Si", "bonds_to_the_slab_Å": {"Si5–Si(l)": [2.36]}, "own_bonds_Å": {"Si1–H2": 1.49, "Si1–H3": 1.5, "Si1–H4": 1.5, "Si1–Si5": 2.35, "Si5–H6": 1.51, "Si5–Si7": 2.35, "Si7–H8": 1.5, "Si7–H9": 1.5, "Si7–H10": 1.49}, "bader_charge_e": 0.05, "bader_charges_e": {"Si1": 1.96, "Si5": 0.63, "Si7": 1.97}, "work_function_eV": {"the_layer_alone": 4.66, "with_it": 4.57}, "wavenumbers_cm-1": "35 47 50 85 94 117 132 152 238 388 412 425 481 489 537 628 664 825 850 899 904 908 914 2068 2125 2132 2142 2145 2155 2162"}, "run_times": ["a search for a fragment's layers with the learned potential PET-MAD (132 atoms): 6,828 s on 16 vCPUs (AMD EPYC).", "anneals by molecular dynamics, and relaxations with a learned potential, and not DFT (116 atoms): 104 s on one shared H100.", "relaxations with a learned potential, and not DFT, 2 runs (116 to 126 atoms): 1 to 11 s each on one shared H100.", "rev-vdW-DF2 relaxation of a slab in our DFT code, 9 runs (116 to 126 atoms): 104 to 359 s each on 16 vCPUs (AMD EPYC, Intel Xeon).", "rev-vdW-DF2 single point on a slab in our DFT code, with a search for lower electronic states, 4 runs (116 to 126 atoms): 54 to 609 s each on 16 vCPUs (AMD EPYC, Intel Xeon).", "a search for a fragment's poses with the learned potential PET-MAD (126 atoms): 575 s on 16 vCPUs (AMD EPYC).", "r²SCAN+rVV10 single point on a slab in our DFT code, with a search for lower electronic states, 2 runs (116 to 126 atoms): 148 to 153 s each on 16 vCPUs (AMD EPYC).", "optB88-vdW single point on a slab in our DFT code, with a search for lower electronic states, 2 runs (116 to 126 atoms): 45 to 109 s each on 16 vCPUs (AMD EPYC, Intel Xeon).", "RPBE single point on a slab in our DFT code, with a search for lower electronic states, 2 runs (116 to 126 atoms): 42 to 56 s each on 16 vCPUs (Intel Xeon).", "rev-vdW-DF2 force constants of an adsorbate by finite differences in our DFT code, 2 runs (126 atoms): 664 to 861 s each on 16 vCPUs (AMD EPYC, Intel Xeon)."]}